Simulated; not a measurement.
{"formula": "Ta6O13(TeO3)2", "space_group": "P6_3/m", "property": "spin–orbit splittings at the band edges", "method": {"name": "r²SCAN with spin–orbit coupling", "program": "dft", "known_error": "In our tests on 11 semiconductors with no atom heavier than tellurium, r²SCAN's split-off energies were typically 5% under the measured ones (in Carrier and Wei, arXiv:cond-mat/0403409), while its gaps are usually too narrow, and its spin splittings have had only one test against measurement (Sakano et al., arXiv:1205.3005)."}, "notes": ["The bands, and so the gap, were made self-consistent with spin–orbit coupling, with no atom moved.", "The crystal has an inversion, which with time reversal keeps every level twofold, so no band's spins are split.", "Coordinates of k are in the reciprocal axes of the conventional cell.", "The remaining notes are on the crystal's structure and ground state.", "In a wide-gap oxide of Ti, V, Nb, Ta, Mo or W, the gap in r²SCAN+rVV10 is typically 0 to 15% below the measured edge of absorption, by our tests."], "values": {"r²SCAN_gap_without_the_coupling_eV": 3.48, "r²SCAN_gap_with_the_coupling_eV": 3.43, "valence_top_at": "Γ", "conduction_bottom_at": "near k = (0.08, 0.42, 0)", "valence_spin_splitting_meV": 0, "valence_spin_splitting_coefficient_α_eV_Å": 0, "conduction_spin_splitting_meV": 0, "conduction_spin_splitting_coefficient_α_eV_Å": 0}, "structure": {"cell": {"a": 6.228, "c": 20.575}, "sites": [["Ta", "12i", 0.0015, 0.3615, 0.1588], ["Te", "4f", "1/3", "2/3", 0.5123], ["O", "4f", "1/3", "2/3", 0.1384], ["O", "4f", "1/3", "2/3", 0.6672], ["O", "6h", 0.036, 0.415, 0.25], ["O", "12i", 0.0007, 0.7536, 0.1567], ["O", "12i", 0.057, 0.6324, 0.561]], "relaxed_in": "r²SCAN+rVV10", "starting_structure": "a guess, made by putting other elements into another crystal's structure, and relaxing or resizing it with learned potentials"}, "ground_state": {"method": "r²SCAN+rVV10", "program": "dft", "energy_above_hull_meV_per_atom": 0, "magnetic_order": "none"}, "notes_on_the_results": {"notes": ["Without the coupling, neither edge is a threefold level that lies clear of the other bands, so no split-off energy is given."]}, "run_times": {"this_property": ["r²SCAN single point, 2 runs (54 atoms): 13 s (32 k-points) and 17 s (72 k-points) on 16 vCPUs.", "r²SCAN single point with band energies, 3 runs (54 atoms, 32 k-points): from 22 s (bands at 28 k-points) to 25 s (bands at 25 k-points) on 16 vCPUs (AMD EPYC), summing to 71 s.", "r²SCAN+SOC single point with band energies (54 atoms, 32 k-points, with a search for the band edges over many further k-points): 68 s on 16 vCPUs (Intel Xeon).", "Together these used 45 vCPU-minutes."]}}